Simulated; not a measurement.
{"formula": "W2NiIr9", "space_group": "P4/mmm", "property": "electric field gradients and quadrupole couplings", "method": {"name": "r²SCAN", "program": "our DFT code", "known_error": "These runs use our DFT code's usual PAW data, as the ground state did."}, "notes": ["The gradients are for atoms at rest. Vzz is the tensor's principal value of largest size. A coupling is the size of eQVzz/h, for the isotope's tabulated quadrupole moment Q (Stone, IAEA, INDC(NDS)-0833, 2021). A site's number counts its element's sites in the structure's order.", "Spin–orbit coupling is left out, which can move the gradients at and beside W and Ir. In our tests it moved some heavy elements' by next to nothing, and Bi's in Bi₂Se₃ by over half."], "caution": "Some of these results are doubtful; see the notes after them.", "structure": {"cell": {"a": 3.852, "c": 11.478}, "sites": [["W", "2g", 0, 0, 0.3245], ["Ni", "1a", 0, 0, 0], ["Ir", "1c", 0.5, 0.5, 0], ["Ir", "2e", 0, 0.5, 0.5], ["Ir", "2h", 0.5, 0.5, 0.3335], ["Ir", "4i", 0, 0.5, 0.1674]], "relaxed_in": "r²SCAN", "starting_structure": "a calculated one from the Alexandria database"}, "values": {"sites": {"W": {"Vzz_1e21_V_per_m2": null}, "Ni": {"Vzz_1e21_V_per_m2": -3.47, "asymmetry": 0.09, "isotope": "61Ni", "quadrupole_coupling_size_MHz": 13.6, "highest_NQR_line_MHz": 6.81}, "Ir1": {"Vzz_1e21_V_per_m2": -7.04, "asymmetry": 0.03, "Vzz_axis": "along c", "isotope": "191Ir", "quadrupole_coupling_size_MHz": 139, "highest_NQR_line_MHz": 69.5}, "Ir2": {"Vzz_1e21_V_per_m2": 1.75, "asymmetry": 0.73, "Vzz_axis": "at right angles to c", "isotope": "191Ir", "quadrupole_coupling_size_MHz": 34.5, "highest_NQR_line_MHz": 18.7}, "Ir3": {"Vzz_1e21_V_per_m2": -1.38, "asymmetry": 0.01, "Vzz_axis": "along c", "isotope": "191Ir", "quadrupole_coupling_size_MHz": 27.3, "highest_NQR_line_MHz": 13.6}, "Ir4": {"Vzz_1e21_V_per_m2": -3.02, "asymmetry": 0.7, "Vzz_axis": "at right angles to c", "isotope": "191Ir", "quadrupole_coupling_size_MHz": 59.6, "highest_NQR_line_MHz": 32.1}}}, "ground_state": {"method": "r²SCAN", "program": "our DFT code", "energy_above_hull_meV_per_atom": 14, "magnetic_order": "antiferromagnetic"}, "notes_on_the_results": {"notes": ["In 10²¹ V/m², Vzz comes out as −0.01 (asymmetry 0.13) at W. That isn't given as a value, since it changes much with the k-points.", "At Ir2, a coarser mesh of k-points changes the gradient by 17%.", "At Ir3, a coarser mesh of k-points changes the gradient by 16%.", "At Ir4, a coarser mesh of k-points changes the gradient by 7%.", "By Löwdin's projections in our DFT code, Ir1's d orbitals hold 7.94 electrons, and dxy + dx²−y² − (dxz + dyz)/2 − dz² is +0.01, with z along the axis of Vzz; Ir2's d orbitals hold 7.89 electrons, and dxy + dx²−y² − (dxz + dyz)/2 − dz² is −0.03, with z along the axis of Vzz; Ir4's d orbitals hold 7.88 electrons, and dxy + dx²−y² − (dxz + dyz)/2 − dz² is +0.01, with z along the axis of Vzz. These counts move charge from anions to cations, so they compare only between sites with like neighbours, and to about 0.03 electron. A positive imbalance makes Vzz more positive, but uneven p orbitals, which aren't counted, often outweigh it.", "The gradient at Ir1, Ir2, Ir3 and Ir4 is less sure than the known error says.", "The gradient at Ni is less sure than the known error says. In our repeats of gradients over 0.3 × 10²¹ V/m² that passed our other checks, our DFT code's and VASP's sizes differed by over a quarter at 17 of 48 sites of Ni, against 4% of the sites of most other elements.", "At Ni, a coarser mesh of k-points may change the gradient by up to a quarter, or by 0.04 × 10²¹ V/m² where it is small.", "The gradients are those of the magnetic state, whose order, uneven filling of the orbitals or slight distortion can give a site a gradient or an asymmetry that the structure's symmetry forbids. Where it makes a site's atoms differ, the largest is given. Vzz runs from −3.02 to −2.79 at Ir4. An NQR line leaves out the hyperfine field of that order, which would split it.", "The remaining notes are on the crystal's structure and ground state.", "Only some starts reach its moments, and DFT often gives such a metal moments that the real one lacks, so this one's may not be real."]}, "run_times": {"this_property": ["Our DFT code, r²SCAN single point with electric field gradients (24 atoms, 528 k-points, spin-polarised): 2.8 min on 16 vCPUs (Intel Xeon).", "Our DFT code, r²SCAN single point with electric field gradients on a coarser k-mesh as a check (24 atoms, 320 k-points, spin-polarised): 3.1 min on 16 vCPUs (Intel Xeon).", "Our DFT code, r²SCAN single point (24 atoms, 320 k-points, spin-polarised): 96 s on 16 vCPUs (Intel Xeon).", "Together these used 2.0 vCPU-hours."]}}